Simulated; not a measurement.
{"formula": "CaLaPt8Ga2", "space_group": "P6/mmm", "property": "relaxed structure and formation energy", "method": {"name": "r²SCAN", "program": "our DFT code", "known_error": "On alloys and other crystals with few anions or none in our tests, it missed measured formation enthalpies by 0.05 eV per atom and volumes by 1.5% on average. Its competing phases and elements may have used any of our builds. Put on one zero, their energies agreed within 0.13 meV per atom in nine of ten, but about one magnetic run in fifty ended in another state."}, "notes": ["A learned potential took the relaxation's first steps, and DFT finished it. No distortion of lower symmetry was looked for, except any that an order of spins or orbitals brings, so the crystal may be unstable against one.", "The values with spin–orbit coupling rest on a further run, with no atom moved. All the others leave it out. In our tests on six compounds, our DFT code and VASP differed by 0.01 eV per atom on average in the coupling's effect on the formation energy.", "The hull is built from a list of measured and predicted phases of these elements, in the same method. Most of those were relaxed by a learned potential and then loosely by DFT, which in a few left the potential's cell as it was.", "In our tests the cohesive energies of 22 transition metals missed by 0.4 eV per atom on average, and a compound carries its elements' errors in proportion.", "The states at the Fermi level are averaged over about 0.1 eV.", "A label such as Pt1 counts that element's sites, in the structure's order.", "Our list of phases has no other structure of this formula, so none was compared."], "values": {"formation_energy_eV_per_atom": -0.89, "energy_above_hull_meV_per_atom": 3, "cohesive_energy_eV_per_atom": 5.65, "band_gap_eV": 0.0, "states_at_fermi_level_per_eV_per_atom": 0.42, "unenhanced_sommerfeld_coefficient_mJ_per_K2_per_mol_of_atoms": 0.98, "density_g_per_cm3": 14.25, "volume_Å3_per_atom": 18.25, "magnetic_order": "none", "formation_energy_with_spin_orbit_eV_per_atom": -0.858, "band_gap_with_spin_orbit_eV": 0.0, "states_at_fermi_level_with_spin_orbit_per_eV_per_atom": 0.45, "dimensions_of_bonding": 3, "is_polar": false, "nearest_neighbours_Å": {"Pt–Ga": 2.51, "Pt–Pt": 2.74, "Ca–Ga": 3.17, "La–Pt": 3.17}, "neighbours": {"Ca": "6 Ga at 3.17 Å and 12 Pt at 3.37 Å", "La": "18 Pt (6 at 3.17 and 12 at 3.54 Å)", "Pt1": "9 Pt (6 at 2.74 and 3 at 3.17 Å) and 3 La at 3.17 Å", "Pt2": "2 Ga at 2.51 Å, 6 Pt (2 at 2.74 and 4 at 2.75 Å), 2 Ca at 3.37 Å and 2 La at 3.54 Å", "Ga": "6 Pt at 2.51 Å, 3 Ga at 3.17 Å and 3 Ca at 3.17 Å"}, "lowest_mixture_of_other_formulas": [{"formula": "La2Pt9Ga", "space_group": "Cmmm", "share_of_atoms": 0.5, "formation_energy_eV_per_atom": -0.907, "structure_is_by_analogy": true}, {"formula": "CaPt6Ga4", "space_group": "P-6m2", "share_of_atoms": 0.344, "formation_energy_eV_per_atom": -0.813, "structure_is_from": "Alexandria"}, {"formula": "CaPt2", "space_group": "Fd-3m", "share_of_atoms": 0.156, "formation_energy_eV_per_atom": -1.024, "structure_is_from": "the Materials Project"}], "energy_above_that_mixture_meV_per_atom": 3}, "structure": {"cell": {"a": 5.497, "c": 8.367}, "sites": [["Ca", "1a", 0, 0, 0], ["La", "1b", 0, 0, 0.5], ["Pt", "2d", "1/3", "2/3", 0.5], ["Pt", "6i", 0.5, 0, 0.2332], ["Ga", "2c", "1/3", "2/3", 0]], "relaxed_in": "r²SCAN", "before_relaxation": {"source": "a guess, made by putting other elements into another crystal's structure, and relaxing or resizing it with learned potentials", "space_group": "P6/mmm", "cell": {"a": 5.488, "c": 8.408}, "sites": [["Ca", "1a", 0, 0, 0], ["La", "1b", 0, 0, 0.5], ["Pt", "2d", "1/3", "2/3", 0.5], ["Pt", "6i", 0.5, 0, 0.2334], ["Ga", "2c", "1/3", "2/3", 0]]}}, "notes_on_the_results": {"notes": ["The formation energy is relative to fcc Ca, double hcp La, fcc Pt and α-Ga.", "The relaxed crystal is itself among the listed phases, one built by analogy with a form of CaLaPt₈B₂.", "No lower state came from starting with parallel spins."]}, "run_times": {"relaxation_and_ground_state": ["The learned potential PET-MAD, first guess at the structure, which DFT may not use (12 atoms): 23 s on 4 vCPUs (AMD EPYC).", "Our DFT code, r²SCAN single point, 5 runs (12 atoms): from 12 s (245 k-points, light settings) to 24 s (486 k-points) on 4 vCPUs (AMD EPYC), summing to 89 s.", "Our DFT code, r²SCAN relaxation (12 atoms, 245 k-points, 4 steps): 10 s on 16 vCPUs (AMD EPYC).", "Our DFT code, r²SCAN single point with band energies (12 atoms, 245 k-points, bands at 95 k-points): 13 s on 16 vCPUs (AMD EPYC).", "Our DFT code, r²SCAN single point with density of states (12 atoms, 108 k-points, 864-point k-mesh for the density of states): 25 s on 4 vCPUs (AMD EPYC).", "Our DFT code, r²SCAN+SOC single point with density of states (12 atoms, 108 k-points, 864-point k-mesh for the density of states): 34 s on 16 vCPUs (AMD EPYC).", "Together these used 24 vCPU-minutes."]}}